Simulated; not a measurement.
{"formula": "V3OF11", "space_group": "P1", "property": "electric field gradients and quadrupole couplings", "method": {"name": "r²SCAN+U+rVV10 (U = 1 eV on V)", "program": "dft", "known_error": "In our tests on 74 crystals, none a known magnet or with a U, 83 quadrupole couplings lay typically 10% from the measured ones, but small ones can be far off, and in four salts with nearly degenerate d orbitals Fe's Mössbauer splittings were mostly 1.6 to 3 times too large."}, "notes": ["The gradients are for atoms at rest. Vzz is the tensor's principal value of largest size. A coupling is the size of eQVzz/h, for the isotope's tabulated quadrupole moment Q (Stone, IAEA, INDC(NDS)-0833, 2021). A site's number counts its element's sites in the structure's order.", "The gradients are those of the magnetic state, whose order, uneven filling of the orbitals or slight distortion can give a site a gradient or an asymmetry that the structure's symmetry forbids. Where it makes a site's atoms differ, the largest is given. An NQR line leaves out the hyperfine field of that order, which would split it.", "The remaining notes are on the crystal's structure and ground state.", "In our tests on five chlorides and bromides, the gap in r²SCAN with a U was up to 1.5 eV too narrow. We have tested no fluoride, whose gap may be several eV too narrow.", "r²SCAN+U+rVV10 can choose the wrong magnetic order, or give one to a crystal that really has none.", "A U can give moments to a compound with one d electron that really has none, as it does the metal SrVO₃, and VO₂, whose ions really pair."], "caution": "Some of these results are doubtful; see the notes after them.", "values": {"sites": {"V1": {"Vzz_1e21_V_per_m2": 6.16, "asymmetry": 0.52, "Vzz_axis": "at 28° to its shortest bond (to F)", "isotope": "51V", "quadrupole_coupling_size_MHz": 7.75, "highest_NQR_line_MHz": 1.61}, "V2": {"Vzz_1e21_V_per_m2": -5.12, "asymmetry": 0.15, "Vzz_axis": "at 67° to its shortest bond (to F)", "isotope": "51V", "quadrupole_coupling_size_MHz": 6.44, "highest_NQR_line_MHz": 1.38}, "V3": {"Vzz_1e21_V_per_m2": -8.71, "asymmetry": 0.98, "isotope": "51V", "quadrupole_coupling_size_MHz": 11.0, "highest_NQR_line_MHz": 2.1}, "O": {"Vzz_1e21_V_per_m2": -4.26, "asymmetry": 0.11, "isotope": "17O", "quadrupole_coupling_size_MHz": 2.63, "highest_NQR_line_MHz": 0.788}, "F1": {"Vzz_1e21_V_per_m2": 14.3, "asymmetry": 0.06}, "F2": {"Vzz_1e21_V_per_m2": 14.0, "asymmetry": 0.14}, "F3": {"Vzz_1e21_V_per_m2": 7.37, "asymmetry": 0.8}, "F4": {"Vzz_1e21_V_per_m2": 7.76, "asymmetry": 0.88}, "F5": {"Vzz_1e21_V_per_m2": 5.12, "asymmetry": 0.39}, "F6": {"Vzz_1e21_V_per_m2": 8.93, "asymmetry": 0.63}, "F7": {"Vzz_1e21_V_per_m2": 8.99, "asymmetry": 0.41}, "F8": {"Vzz_1e21_V_per_m2": 6.78, "asymmetry": 0.02}, "F9": {"Vzz_1e21_V_per_m2": 7.74, "asymmetry": 0.69}, "F10": {"Vzz_1e21_V_per_m2": 7.78, "asymmetry": 0.61}, "F11": {"Vzz_1e21_V_per_m2": -8.2, "asymmetry": 0.95}}}, "structure": {"cell": {"a": 4.86, "b": 5.404, "c": 7.503, "alpha": 99.9, "beta": 111.97, "gamma": 91.61}, "sites": [["V", "1a", 0, 0, 0], ["V", "1a", 0.0472, 0.194, 0.6479], ["V", "1a", 0.5, 0.5625, 0.3033], ["O", "1a", 0.2978, 0.3128, 0.1614], ["F", "1a", -0.2108, 0.4089, 0.4809], ["F", "1a", 0.2769, 0.8055, 0.1664], ["F", "1a", 0.338, 0.6412, 0.4724], ["F", "1a", 0.2488, -0.0006, 0.8412], ["F", "1a", 0.2369, 0.4663, 0.8094], ["F", "1a", 0.264, 0.1435, 0.5076], ["F", "1a", 0.7834, 0.9245, 0.5003], ["F", "1a", 0.8197, 0.0938, 0.1528], ["F", "1a", 0.7515, 0.6126, 0.1946], ["F", "1a", 0.8011, 0.7283, 0.8447], ["F", "1a", 0.7984, 0.198, 0.8195]], "relaxed_in": "r²SCAN+U+rVV10 (U = 1 eV on V)", "starting_structure": "a calculated one from the Materials Project"}, "ground_state": {"method": "r²SCAN+U+rVV10", "program": "dft", "energy_above_hull_meV_per_atom": 35, "magnetic_order": "ferromagnetic", "kind_of_order_is_decided_in_this_method": false}, "notes_on_the_results": {"notes": ["By Löwdin's projections, V1's d orbitals hold 2.95 electrons, and dxy + dx²−y² − (dxz + dyz)/2 − dz² is +0.55, with z along the axis of Vzz; V2's d orbitals hold 2.94 electrons, and dxy + dx²−y² − (dxz + dyz)/2 − dz² is −0.31, with z along the axis of Vzz; V3's d orbitals hold 3.00 electrons, and dxy + dx²−y² − (dxz + dyz)/2 − dz² is +0.05, with z along the axis of Vzz. These counts move charge from anions to cations, so they compare only between sites with like neighbours, and to about 0.03 electron. A positive imbalance makes Vzz more positive, but uneven p orbitals, which aren't counted, often outweigh it.", "Where the asymmetry is near 1, Vzz's sign and axis say little.", "The remaining notes are on the crystal's structure and ground state.", "The crystal's relaxation moved far from the starting structure.", "Another structure of this formula, one from the Materials Project in space group Pc, lies 33 meV per atom below the crystal.", "The magnetic order is undecided, since the lowest states are too close to rank with confidence.", "The electrons with a U may settle in several states, and this is the lowest that a search found in this cell."]}, "run_times": {"this_property": ["r²SCAN+U+rVV10 single point with electric field gradients (15 atoms, 256 k-points, spin-polarised): 2.1 min on 16 vCPUs (Intel Xeon).", "r²SCAN+U+rVV10 single point (15 atoms, 256 k-points, spin-polarised): 2.5 min on 16 vCPUs (Intel Xeon).", "Together these used 74 vCPU-minutes."]}}